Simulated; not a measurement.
{"material": "amorphous SiO₂/largely crystalline HfO₂ with an oxide layer of 50% Ca and 50% Ga", "family": "dipole layers between amorphous silica and largely crystalline hafnia", "design": {"dopant": "Ca", "codopant": "Ga", "share": 50}, "added_cations_1e14_per_cm2": {"Ca": 3.63, "Ga": 3.63}, "method": "Learned potentials made this structure. NEP89 quenched the two films, and PET-MAD relaxed them, and then, with every mass set to 25 u, melted the middle of the stack at 5000 K, held it at 3200 K for 4.5 ps, cooled it to 1400 K in 9 ps and then to 100 K, and relaxed it. r²SCAN at 500 eV (PAW, Γ point, dipole correction) then relaxed it for up to 12 steps, towards 0.12 eV/Å. Atoms tagged 0 stayed where the potentials put them, and those tagged 2 moved as one body. The undoped stacks' and crystalline oxides' values were calculated beforehand in the DFT code, with the same PAW files. A threshold shift is the vacuum step of a blank, which is the same stack with a layer of HfO₂, less this stack's.", "check_against_measurements": "This method missed its check: for six elements, differences between mean shifts were 0.32 V off, where 0.25 was allowed and predicting no change gives 0.44. That supports a large change's direction, and not its size. The other quantities are unchecked. No measured shift was compared for Ca. No measured shift was compared for Ga.", "limits": "There is no silicon channel, gate metal or fixed charge, and the layer was put at the interface by hand. The potentials have no explicit long-range electrostatics. PET-MAD's energies favour large dipoles more than r²SCAN's do, so it probably exaggerates differences between layers. The slab's free faces can set its gap. The melt's height is fixed by an assumed volume for each oxide, which the added thickness mostly repeats.", "note": "This is one small glass. Its step scatters from glass to glass by 0.6 to 1.2 V, depending on the layer, so only the mean of many is a prediction. A state's shares are as the DFT code divides it among the atoms, and another division would give other shares.", "zero_of_the_shifts": "The blank only adds HfO₂ to HfO₂, which should shift nothing, yet its vacuum step lies 0.26 ± 0.05 V from that of the stack with no layer, for an unknown cause. So the zero of these shifts is unsure by about that much, and those from the blank were mostly more negative than the measured ones.", "threshold_shift_of_all_cells_V": {"mean": -0.454, "standard_error": 0.081, "cells": 127, "mean_from_the_stack_with_no_layer": -0.193}, "r2SCAN": {"vacuum_step_hafnia_less_silica_eV": -1.514, "slab_gap_eV": 4.394, "highest_filled_state_shares": {"O": 0.95, "Si": 0.03, "Hf": 0.0, "Ca": 0.0, "Ga": 0.02}, "lowest_empty_state_shares": {"O": 0.4, "Si": 0.0, "Hf": 0.6, "Ca": 0.0, "Ga": 0.0}, "threshold_shift_V": 0.1, "largest_force_left_eV_per_angstrom": 0.088, "dopants": {"Ca": {"effective_coordination_number": 5.05, "oxygen_bond_angstrom": 2.331, "share_of_its_oxygens_on_Si": 0.74, "share_of_its_oxygens_on_Hf": 0.42}, "Ga": {"effective_coordination_number": 3.82, "oxygen_bond_angstrom": 1.832, "share_of_its_oxygens_on_Si": 0.86, "share_of_its_oxygens_on_Hf": 0.14}}, "Si_O_Si_bridges": 35, "oxygens_on_one_Si": 25, "O_O_bonds": 0}, "structure_from_the_learned_potentials": {"cell_angstrom": [10.5, 10.5, 28.0], "elements": "O O O O O Si Si O Si Si Si O Si Si O O O Si O Si Si O O Si Si Si O O O O O Si O O O O O O O O Si O O O Si O O O O O O O O Si O O O Si Si O Si Si Si O Si O Si O O O O O Hf O O O Hf O Hf O O O O O O O Hf O O O Hf Hf O O O O Hf O O O O O O Hf Hf O Hf O Hf O O Hf O O Hf Hf O O Hf O Hf O Hf O Hf O Hf O O Hf O Hf O O Hf O O O O O O O Hf Hf Ca O O Ga Ca O O Ca Ga O O Ga O O Ga Ca O O", "tags": "101011000000111100101101001100010011001110100001010111001011010010110110211222221212112212212221212111111112222111222112211211122212121221211211111111111111111111", "positions_angstrom": [[9.727, 10.032, 9.708], [6.463, 9.793, 5.01], [6.904, 7.774, 11.959], [7.145, 3.904, 5.391], [5.908, 3.586, 13.964], [9.26, 0.787, 8.741], [5.062, 9.721, 5.848], [4.737, 3.018, 5.934], [2.286, 0.317, 5.928], [1.471, 7.931, 7.197], [6.609, 5.971, 8.283], [3.157, 4.156, 7.664], [1.58, 4.305, 13.803], [9.73, 4.367, 11.93], [1.591, 8.126, 8.842], [6.153, 4.117, 17.209], [5.326, 6.929, 7.909], [5.747, 4.28, 6.126], [0.184, 7.228, 16.523], [3.699, 2.698, 7.124], [9.782, 10.096, 11.394], [4.412, 1.759, 11.033], [3.79, 0.089, 5.292], [4.469, 3.894, 14.684], [8.681, 3.822, 5.959], [6.807, 9.943, 8.278], [2.112, 8.224, 11.322], [2.889, 0.22, 9.498], [4.597, 8.189, 5.739], [6.177, 4.528, 7.677], [0.676, 4.201, 8.303], [3.631, 1.64, 9.652], [8.748, 3.639, 7.579], [8.982, 10.395, 5.071], [9.569, 5.88, 12.407], [6.811, 6.256, 9.847], [1.889, 9.407, 6.64], [8.011, 6.479, 7.563], [9.797, 2.118, 9.454], [7.624, 0.787, 8.704], [2.17, 4.197, 8.964], [4.516, 2.015, 8.343], [4.114, 0.621, 13.471], [9.978, 0.842, 7.287], [9.97, 1.032, 5.672], [5.452, 10.163, 7.387], [8.366, 7.775, 5.248], [2.408, 2.788, 9.79], [2.732, 6.909, 6.945], [9.688, 8.638, 12.074], [0.962, 0.732, 5.064], [8.686, 0.6, 11.999], [0.987, 3.704, 15.208], [9.36, 7.89, 15.818], [9.45, 2.54, 5.312], [2.49, 1.681, 6.801], [4.618, 7.559, 10.57], [7.912, 9.303, 5.589], [3.812, 9.953, 14.483], [6.604, 8.998, 9.582], [9.066, 6.73, 6.303], [6.205, 7.664, 10.508], [4.341, 6.862, 6.599], [4.889, 5.607, 5.694], [10.214, 0.289, 16.024], [9.337, 5.275, 5.621], [9.768, 3.64, 8.887], [9.103, 0.742, 17.137], [0.046, 7.358, 6.633], [2.477, 5.418, 9.929], [9.51, 4.416, 10.296], [7.828, 9.237, 7.223], [9.365, 9.515, 21.45], [3.377, 7.214, 17.067], [8.52, 3.391, 16.754], [10.478, 0.765, 21.17], [6.696, 7.764, 22.541], [5.545, 2.515, 22.98], [4.106, 2.513, 21.46], [2.737, 9.506, 22.922], [9.202, 9.252, 19.343], [0.293, 6.015, 22.986], [1.069, 0.758, 16.797], [5.546, 6.018, 22.98], [9.945, 9.36, 15.367], [3.459, 4.277, 17.597], [6.697, 4.265, 22.546], [2.736, 6.01, 22.934], [3.942, 9.512, 19.227], [10.478, 4.263, 21.173], [9.362, 2.515, 21.453], [2.923, 7.739, 18.885], [2.7, 0.763, 20.975], [5.226, 4.263, 21.164], [2.737, 2.505, 22.939], [6.695, 9.772, 18.915], [9.364, 6.015, 21.449], [1.211, 2.382, 18.662], [0.293, 2.512, 22.99], [4.944, 9.584, 15.523], [4.026, 6.052, 19.351], [3.747, 0.804, 17.484], [1.389, 9.169, 18.667], [4.792, 2.599, 17.857], [2.062, 4.234, 18.992], [8.666, 7.291, 14.536], [0.045, 2.856, 16.85], [5.227, 7.761, 21.155], [4.108, 6.011, 21.459], [2.703, 7.751, 20.974], [7.984, 2.519, 22.918], [10.376, 7.683, 18.539], [6.641, 5.879, 18.847], [1.391, 6.402, 19.035], [1.445, 7.76, 22.559], [1.444, 4.26, 22.566], [7.953, 4.265, 20.961], [3.609, 2.502, 19.433], [7.399, 7.781, 18.901], [7.953, 0.769, 20.961], [6.694, 0.766, 22.543], [9.12, 6.255, 19.28], [2.208, 0.61, 18.722], [7.984, 9.516, 22.911], [4.96, 5.905, 17.437], [9.083, 2.572, 19.3], [7.719, 4.131, 18.728], [2.701, 4.253, 20.982], [0.294, 9.513, 22.987], [4.11, 9.511, 21.452], [7.422, 1.362, 14.335], [1.446, 0.761, 22.561], [6.364, 1.149, 17.11], [10.481, 7.766, 21.165], [6.837, 2.644, 15.651], [5.546, 9.515, 22.973], [7.985, 6.019, 22.913], [5.757, 7.839, 17.613], [7.955, 7.763, 20.958], [8.498, 7.973, 17.204], [4.398, 5.315, 15.432], [5.224, 0.765, 21.158], [5.22, 9.827, 17.493], [7.894, 0.921, 18.767], [2.453, 1.72, 12.275], [0.832, 0.124, 11.563], [0.572, 4.53, 17.646], [8.492, 7.326, 12.683], [1.91, 5.818, 16.153], [0.777, 3.793, 12.446], [4.651, 2.633, 15.761], [6.007, 1.582, 12.51], [2.928, 7.12, 10.15], [3.129, 3.62, 13.698], [6.522, 2.54, 19.136], [8.994, 1.685, 13.442], [10.171, 1.425, 14.831], [1.69, 5.876, 13.928], [1.694, 9.574, 10.167], [1.117, 7.907, 13.232], [8.752, 3.316, 12.674], [2.465, 9.194, 14.434]]}, "structure_after_r2SCAN": {"cell_angstrom": [10.5, 10.5, 28.0], "elements": "O O O O O Si Si O Si Si Si O Si Si O O O Si O Si Si O O Si Si Si O O O O O Si O O O O O O O O Si O O O Si O O O O O O O O Si O O O Si Si O Si Si Si O Si O Si O O O O O Hf O O O Hf O Hf O O O O O O O Hf O O O Hf Hf O O O O Hf O O O O O O Hf Hf O Hf O Hf O O Hf O O Hf Hf O O Hf O Hf O Hf O Hf O Hf O O Hf O Hf O O Hf O O O O O O O Hf Hf Ca O O Ga Ca O O Ca Ga O O Ga O O Ga Ca O O", "tags": "101011000000111100101101001100010011001110100001010111001011010010110110211222221212112212212221212111111112222111222112211211122212121221211211111111111111111111", "positions_angstrom": [[9.662, 10.112, 9.735], [6.463, 9.793, 5.01], [6.642, 7.925, 11.931], [7.145, 3.904, 5.391], [5.32, 4.329, 13.956], [9.232, 0.849, 8.734], [5.062, 9.721, 5.848], [4.737, 3.018, 5.934], [2.286, 0.317, 5.928], [1.471, 7.931, 7.197], [6.609, 5.971, 8.283], [3.157, 4.156, 7.664], [0.976, 4.758, 13.73], [9.236, 4.572, 11.764], [1.535, 8.121, 8.836], [5.425, 4.762, 17.114], [5.326, 6.929, 7.909], [5.747, 4.28, 6.126], [-0.456, 7.942, 16.515], [3.699, 2.698, 7.124], [9.703, 10.26, 11.418], [4.261, 1.745, 11.007], [3.79, 0.089, 5.292], [3.829, 4.544, 14.609], [8.681, 3.822, 5.959], [6.807, 9.943, 8.278], [2.023, 8.291, 11.312], [2.794, 0.211, 9.352], [4.597, 8.189, 5.739], [6.177, 4.528, 7.677], [0.676, 4.201, 8.303], [3.557, 1.602, 9.604], [8.748, 3.639, 7.579], [8.982, 10.395, 5.071], [8.973, 6.018, 12.306], [6.739, 6.282, 9.857], [1.889, 9.407, 6.64], [8.011, 6.479, 7.563], [9.767, 2.184, 9.464], [7.601, 0.819, 8.665], [2.16, 4.207, 8.95], [4.516, 2.015, 8.343], [3.898, 1.606, 13.523], [9.978, 0.842, 7.287], [9.97, 1.032, 5.672], [5.452, 10.163, 7.387], [8.366, 7.775, 5.248], [2.346, 2.784, 9.758], [2.732, 6.909, 6.945], [9.557, 8.823, 12.145], [0.962, 0.732, 5.064], [8.669, 0.8, 12.034], [0.417, 4.204, 15.164], [8.68, 8.44, 15.765], [9.45, 2.54, 5.312], [2.49, 1.681, 6.801], [4.485, 7.577, 10.422], [7.912, 9.303, 5.589], [3.456, 10.892, 14.392], [6.564, 9.001, 9.547], [9.066, 6.73, 6.303], [6.066, 7.706, 10.456], [4.341, 6.862, 6.599], [4.889, 5.607, 5.694], [9.463, 0.842, 16.012], [9.337, 5.275, 5.621], [9.744, 3.692, 8.861], [8.382, 1.388, 17.109], [0.046, 7.358, 6.633], [2.442, 5.407, 9.949], [9.319, 4.59, 10.131], [7.828, 9.237, 7.223], [8.492, 10.141, 21.356], [2.562, 7.831, 16.951], [7.789, 4.004, 16.663], [9.605, 1.391, 21.077], [5.824, 8.391, 22.447], [4.673, 3.141, 22.886], [3.233, 3.139, 21.367], [1.864, 10.133, 22.829], [8.361, 9.843, 19.249], [-0.58, 6.642, 22.892], [0.348, 1.191, 16.772], [4.673, 6.644, 22.886], [9.066, 9.968, 15.304], [2.683, 4.908, 17.487], [5.825, 4.892, 22.452], [1.863, 6.636, 22.84], [3.114, 10.14, 19.124], [9.606, 4.89, 21.08], [8.49, 3.142, 21.359], [2.116, 8.343, 18.781], [1.827, 1.39, 20.881], [4.353, 4.889, 21.07], [1.864, 3.132, 22.845], [5.897, 10.406, 18.836], [8.491, 6.642, 21.355], [0.431, 2.981, 18.519], [-0.579, 3.139, 22.896], [4.437, 10.252, 15.443], [3.197, 6.661, 19.254], [3.004, 1.442, 17.376], [0.577, 9.763, 18.672], [4.033, 3.247, 17.762], [1.277, 4.853, 18.884], [8.166, 7.632, 14.519], [-0.695, 3.425, 16.755], [4.354, 8.388, 21.061], [3.236, 6.637, 21.366], [1.83, 8.377, 20.881], [7.112, 3.145, 22.824], [9.582, 8.292, 18.512], [5.81, 6.514, 18.773], [0.592, 6.99, 18.964], [0.573, 8.387, 22.466], [0.571, 4.886, 22.472], [7.081, 4.891, 20.867], [2.798, 3.138, 19.323], [6.594, 8.403, 18.797], [7.08, 1.395, 20.867], [5.821, 1.392, 22.45], [8.289, 6.834, 19.202], [1.436, 1.2, 18.611], [7.112, 10.142, 22.817], [4.177, 6.535, 17.33], [8.265, 3.212, 19.226], [6.941, 4.805, 18.632], [1.828, 4.879, 20.888], [-0.578, 10.139, 22.893], [3.238, 10.138, 21.358], [6.834, 2.032, 14.191], [0.573, 1.387, 22.468], [5.636, 1.787, 17.037], [9.609, 8.392, 21.072], [6.172, 3.235, 15.573], [4.673, 10.141, 22.88], [7.113, 6.645, 22.819], [4.947, 8.472, 17.533], [7.083, 8.389, 20.864], [7.743, 8.475, 17.11], [3.664, 5.968, 15.335], [4.351, 1.391, 21.065], [4.461, 10.465, 17.43], [7.083, 1.58, 18.687], [2.136, 2.095, 12.158], [0.784, 0.208, 11.526], [-0.221, 5.134, 17.527], [8.228, 7.604, 12.686], [1.108, 6.359, 16.071], [0.218, 4.05, 12.434], [3.974, 3.293, 15.679], [5.689, 2.72, 12.324], [2.779, 7.151, 10.126], [2.558, 4.196, 13.576], [5.718, 3.199, 19.052], [8.467, 2.016, 13.344], [9.495, 2.014, 14.86], [0.994, 6.346, 13.818], [1.615, 9.627, 10.138], [1.09, 8.493, 13.234], [8.135, 3.486, 12.272], [2.038, 10.296, 14.152]]}, "run_times": ["melt and quench of 2 cells with the learned potential PET-MAD, 64 runs (162 atoms): 1,924 to 5,153 s each on 4 vCPUs (AMD EPYC, Intel Xeon).", "r²SCAN relaxation, 127 runs (162 atoms): 104 to 951 s each on 16 vCPUs (AMD EPYC, Intel Xeon).", "HSE06 single point, 4 runs (162 atoms): 453 to 1,264 s each on 16 vCPUs (AMD EPYC, Intel Xeon)."]}